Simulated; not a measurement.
{"molecule": "NbF4(NHtBu)", "what": "The cross section and rate for the ionisation of (tert-butylamido)tetrafluoroniobium by electrons, with its polarisability, in the gas", "formula": "C4H10F4NNb", "ligands": {"NHtBu": "tert-butylamido"}, "about": "Each species is calculated as one molecule in vacuum, in its lowest form found. Molecules are chosen to fill series, and some have never been made.", "series": ["The ions of NbF4X, in the gas"], "method": {"structure": "The lowest form found of the neutral, a singlet, from starts that the learned potential OrbMol-v2 proposed. It was relaxed in ωB97X-D3(BJ), in PySCF.", "cross_section": "The binary-encounter-Bethe (BEB) model of Kim and Rudd (Phys. Rev. A 50, 3954), a formula with no fitted constant, on the binding and kinetic energies of Hartree–Fock orbitals from PySCF 2.15.1. Those are in def2-TZVP. The level with the largest share (99%) of the orbital that ωB97X-D3(BJ)'s ion lacks is moved to ωB97M-V's vertical ionisation energy, as is any that lies above that, and the others keep Hartree–Fock's energies, which are often too deep. The rates depend strongly on those levels, so they're rougher than the peak. It's the total over all the ions that a collision gives, but leaves out excitation followed by autoionisation. Orbitals of like energies are listed together. Atoms beyond Ne have that basis uncontracted, and SBKJC core potentials, after Huo and Kim (Chem. Phys. Lett. 319, 576). Ionisation from those cores is left out.", "on_G₀W₀'s_levels": "The same sum, on ωB97X-D3(BJ)'s orbitals in that basis, with their binding energies from PySCF's G₀W₀ (density-fitted, by analytic continuation), and with no level moved. Each estimates a band of the photoelectron spectrum, without spin–orbit coupling, though beyond about 20 eV a real band often breaks up into satellites. Levels that DFT puts deeper than 40 eV only keep DFT's energies, and are marked so. A level's make-up is Löwdin's, in the free atoms' orbitals.", "dipole_and_polarisability": "ωB97M-V without its VV10 term, in PySCF, with all electrons in x2c-TZVPPall and diffuse functions. The polarisability is the electronic part alone, from the dipole in small static fields."}, "checks_against_measurements": ["On 1 measured peak cross section of a transition metal's compound, BEB on Hartree–Fock's levels is off by 0.30 Å² (2.0%), but that is too few to judge. BEB on G₀W₀'s levels is off by 9.7%.", "The rates, and the cross sections away from the peak, aren't checked.", "On 23 measured first photoelectron bands of transition metals' compounds (mostly closed shells), G₀W₀ is off by a mean of 0.25 eV (2.6%) and at most 0.7 eV, which passes the limit of 5% that was set beforehand. Their deeper levels aren't checked.", "On 16 measured polarisabilities (of hydrides, halides, three metallocenes and OsO4), ωB97M-V is off by a mean of 0.31 Å³ (3.6%), which passes the limit of 6% that was set beforehand, as do its trends. It had no case like this one, so this counts as unchecked."], "vertical_ionisation_energy_eV": {"ωB97M-V": 10.11, "PBE0-D3(BJ)": 9.91, "r²SCAN-D4": 9.73, "B2GP-PLYP-D3(BJ)": 10.16}, "Hartree–Fock_orbitals_[binding_eV,kinetic_eV,electrons]": [[11.6, 44.1, 2, "moved to the ionisation energy"], [13.1, 37.8, 2], [13.8, 33.5, 2], [14.4, 39.5, 2], [14.5, 29.2, 2], [14.8, 31.6, 2], [15.4, 29.0, 2], [16.2, 32.2, 2], [16.9, 81.7, 4], [17.2, 34.6, 2], [17.2, 73.4, 4], [17.5, 82.5, 4], [17.6, 57.1, 2], [18.1, 66.8, 4], [18.9, 77.3, 2], [19.2, 68.2, 6], [20.1, 77.5, 2], [21.4, 38.3, 2], [26.0, 34.8, 4], [28.7, 42.2, 2], [33.0, 45.4, 2], [41.4, 106.0, 4], [42.7, 104.7, 4], [51.4, 48.0, 6], [80.5, 31.3, 2], [306.2, 435.9, 8], [424.3, 601.9, 2], [715.4, 1013.4, 8]], "BEB_cross_section_Å²": {"12 eV": 0.203, "15 eV": 0.766, "20 eV": 3.54, "30 eV": 9.56, "50 eV": 15.6, "70 eV": 17.7, "100 eV": 18.3, "200 eV": 15.8, "500 eV": 9.95, "1000 eV": 6.21}, "its_peak": {"eV": 96, "Å²": 18.3}, "BEB_rate_coefficient_for_Maxwellian_electrons_m³_per_s": {"kT = 2 eV": {"value": 1.5e-16, "with_the_methods'_highest_and_lowest_ionisation_energies": [1.4e-16, 1.7e-16]}, "kT = 3 eV": {"value": 1.5e-15, "with_the_methods'_highest_and_lowest_ionisation_energies": [1.5e-15, 1.7e-15]}, "kT = 5 eV": {"value": 1.3e-14, "with_the_methods'_highest_and_lowest_ionisation_energies": [1.3e-14, 1.4e-14]}, "kT = 10 eV": {"value": 9.1e-14, "with_the_methods'_highest_and_lowest_ionisation_energies": [9.1e-14, 9.3e-14]}}, "on_G₀W₀'s_levels": {"G₀W₀_levels_[binding_eV,kinetic_eV,electrons,make-up]": [[10.4, 47.5, 2, "60% N 2p"], [12.2, 40.3, 2, "65% C 2p"], [12.8, 34.3, 2, "61% C 2p, 28% H 1s"], [13.2, 43.7, 2, "39% C 2p, 25% N 2p"], [13.6, 32.3, 2, "55% C 2p, 39% H 1s"], [13.8, 36.4, 2, "45% C 2p, 33% H 1s"], [14.2, 75.3, 2, "75% F 2p"], [14.4, 50.5, 2, "37% C 2p, 37% F 2p"], [14.7, 74.8, 2, "79% F 2p"], [14.7, 84.5, 6, "92% F 2p"], [15.0, 52.5, 2, "40% F 2p, 30% C 2p"], [15.1, 79.4, 2, "91% F 2p"], [15.5, 60.5, 2, "59% F 2p, 22% C 2p"], [15.7, 68.1, 2, "70% F 2p"], [15.9, 35.1, 2, "57% C 2p, 22% H 1s"], [16.2, 70.0, 2, "65% F 2p"], [16.3, 57.7, 4, "46% F 2p, 22% C 2p"], [16.6, 68.7, 2, "76% F 2p, 22% Nb 4d"], [17.0, 55.1, 2, "40% F 2p, 23% C 2p"], [17.2, 63.5, 2, "52% F 2p"], [19.2, 39.0, 2, "26% N 2p, 25% H 1s"], [22.9, 35.6, 4, "47% C 2s, 32% H 1s"], [24.8, 43.4, 2, "36% C 2s, 21% N 2s"], [28.0, 45.5, 2, "37% N 2s, 31% C 2s"], [35.3, 109.1, 4, "91% F 2s"], [36.2, 106.1, 4, "86% F 2s"], [45.3, 46.4, 6, "92% Nb 4p", "DFT's"], [70.3, 31.3, 2, "97% Nb 4s", "DFT's"], [280.2, 435.5, 8, "99% C 1s", "DFT's"], [392.9, 601.3, 2, "100% N 1s", "DFT's"], [673.7, 1012.9, 8, "100% F 1s", "DFT's"]], "BEB_cross_section_Å²": {"12 eV": 0.151, "15 eV": 1.13, "20 eV": 5.31, "30 eV": 12.3, "50 eV": 18.9, "70 eV": 21.1, "100 eV": 21.6, "200 eV": 18.4, "500 eV": 11.5, "1000 eV": 7.11}, "its_peak": {"eV": 91, "Å²": 21.6}, "BEB_rate_coefficient_for_Maxwellian_electrons_m³_per_s": {"kT = 2 eV": 1.9e-16, "kT = 3 eV": 2.1e-15, "kT = 5 eV": 1.8e-14, "kT = 10 eV": 1.2e-13}, "agreement": "Its first level, at 10.40 eV, is 3% above ωB97M-V's vertical ionisation energy. Its peak is 18% above that on Hartree–Fock's levels, and its rate at kT = 3 eV is 39% above theirs."}, "in_ωB97M-V": {"dipole_moment_D": 3.8, "mean_polarisability_Å³": 14.9}, "atoms_in_ωB97X-D3(BJ)_Å": "Nb 0.000 0.000 0.000; F 1.844 0.208 0.174; F -1.118 -1.039 1.070; F -0.290 1.464 1.144; F 0.279 -1.471 -1.131; C -1.727 2.080 -3.394; C -1.068 0.800 -2.866; C 0.279 0.581 -3.564; C -2.000 -0.397 -3.082; N -0.841 0.998 -1.407; H -1.075 2.953 -3.234; H -2.693 2.261 -2.894; H -1.917 1.991 -4.475; H 0.771 -0.332 -3.200; H 0.130 0.477 -4.651; H 0.949 1.437 -3.386; H -2.201 -0.532 -4.157; H -1.548 -1.323 -2.700; H -2.960 -0.236 -2.568; H -1.199 1.888 -1.074", "run_times": ["ωB97X-D3(BJ) relaxations of a neutral species, with its vibrations, and its single points in four functionals and with spin–orbit coupling, and its ions at that structure, its Hartree–Fock orbitals and its dipole in small fields, in PySCF (20 atoms): 1,127 s on 16 vCPUs (Intel Xeon).", "ωB97X-D3(BJ) single points of a neutral and its cation, with the neutral's Hartree–Fock orbitals and G0W0 levels, in PySCF (20 atoms): 217 s on 16 vCPUs (AMD EPYC)."]}